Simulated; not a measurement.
{"material": "amorphous Hf₅₂Sr₁₉Si₁₈Zr₁₁ oxide", "nominal_atomic_percent": {"Hf": 18.51, "O": 64.41, "Si": 6.41, "Sr": 6.76, "Zr": 3.91}, "how_its_cells_were_made": "The learned potential PET-MAD-S 1.6 cooled 6 melts of about 101 atoms (starting temperature 4200 to 4500 K) at 93 to 98 K/ps, with its pressure corrected to DFT's, to 45% of their starting temperature, and then to 300 K in a few ps. VASP, in r²SCAN+rVV10 without spin, then relaxed each glass's atoms and volume at 0 K. Springs kept the hot anions from pairing. So fast a quench leaves more disorder than a real glass has, and the composition may really crystallise or unmix.", "cell": "Number 2 of 6. One cell's values scatter about the glass's.", "atoms_in_the_cell": {"Hf": 18, "O": 65, "Si": 7, "Sr": 7, "Zr": 4}, "structure": {"method": "A learned potential's quench, last relaxed in r²SCAN+rVV10 by our DFT code.", "cubic_cell_side_angstrom": 11.531, "positions_angstrom": {"Hf": [[3.76, 9.75, 7.06], [2.25, 3.39, 5.1], [10.66, 2.57, 10.7], [3.87, 5.98, 5.98], [10.45, 7.15, 1.58], [9.24, 9.9, 8.93], [11.13, 11.3, 0.8], [4.28, 0.13, 3.86], [2.57, 8.27, 3.89], [3.71, 7.29, 9.43], [6.49, 0.32, 6.64], [0.67, 5.52, 9.77], [0.8, 8.51, 10.8], [7.1, 2.82, 9.38], [8.83, 7.3, 5.26], [6.55, 8.36, 8.14], [4.35, 7.99, 1.11], [3.17, 10.67, 0.61]], "O": [[9.48, 8.32, 3.33], [10.91, 9.23, 1.15], [5.57, 0.98, 4.98], [10.71, 6.64, 5.51], [10.09, 11.09, 7.44], [8.15, 8.28, 9.36], [1.5, 7.37, 9.25], [10.38, 5.55, 2.68], [8.94, 3.3, 10.06], [7.57, 7.05, 6.94], [7.24, 1.76, 7.7], [3.68, 0.51, 1.91], [3.93, 4.75, 4.23], [4.92, 9.82, 0.36], [3.01, 5.36, 9.82], [6.1, 7.77, 1.89], [5.8, 9.22, 6.24], [3.37, 7.54, 7.27], [10.43, 10.74, 4.8], [3.25, 6.74, 2.44], [5.7, 5.36, 6.27], [0.94, 4.31, 8.17], [0.33, 11.32, 2.6], [5.1, 2.08, 9.46], [3.04, 4.33, 6.61], [8.34, 5.29, 5.54], [11.4, 2.12, 8.85], [1.03, 9.2, 4.79], [0.59, 7.62, 2.87], [4.68, 9.14, 8.85], [3.36, 0.33, 10.45], [5.64, 10.01, 3.58], [0.05, 6.79, 11.48], [3.28, 2.89, 11.13], [4.7, 11.42, 7.5], [10.51, 5.91, 8.91], [2.47, 2.05, 8.79], [1.22, 10.44, 11.38], [5.64, 6.77, 8.85], [3.36, 10.24, 4.99], [4.02, 4.4, 1.55], [4.48, 7.75, 4.61], [8.61, 7.54, 0.91], [7.97, 10.68, 1.16], [2.85, 8.48, 11.07], [9.59, 1.29, 0.73], [4.7, 6.65, 11.26], [9.38, 8.9, 6.46], [1.82, 4.47, 3.02], [11.15, 9.26, 9.36], [7.64, 4.53, 8.01], [8.02, 11.07, 5.61], [1.9, 10.17, 7.42], [0.18, 4.09, 11.13], [6.3, 4.29, 10.54], [7.19, 8.1, 4.26], [0.55, 1.31, 11.52], [2.75, 1.62, 4.24], [2.95, 9.31, 2.18], [0.34, 4.06, 5.12], [9.47, 11.05, 10.59], [2.04, 6.6, 4.97], [7.33, 1.12, 10.79], [1.27, 2.15, 6.57], [7.33, 10.41, 8.24]], "Si": [[8.41, 0.32, 0.11], [3.59, 1.86, 9.94], [9.44, 10.52, 6.05], [3.33, 5.15, 2.79], [7.21, 5.42, 6.73], [5.76, 8.79, 4.65], [1.21, 2.75, 8.06]], "Sr": [[8.21, 5.96, 10.13], [1.17, 0.05, 5.43], [10.16, 4.33, 7.05], [2.11, 2.42, 1.61], [1.0, 11.46, 9.14], [0.54, 8.04, 7.1], [5.65, 11.13, 9.9]], "Zr": [[0.29, 5.73, 4.05], [11.21, 9.51, 3.37], [7.67, 8.82, 2.14], [4.44, 4.62, 11.08]]}}, "density": {"method": "The volume that VASP's r²SCAN+rVV10 gave after the learned potential's quench.", "known_error": "It was 4% from the measured density (root mean square) in 45 oxide glasses and dense films.", "g_per_cm3": 5.88}, "thermal_conductivity": {"method": "Calculated by the harmonic theory of Allen and Feldman, in r²SCAN+rVV10 without spin, by our plane-wave PAW DFT code. That relaxed the cell's atoms again at its volume, to 0.003 eV/Å, and found its force constants by perturbation theory, at 500 eV and Γ. They were interpolated to 4×4×4 wavevectors, with the long-ranged forces of the Born charges. A mode's diffusivity sums its couplings to the others by the heat flux, and we gave that sum's delta function a Gaussian's standard deviation of 1.1 meV, which is four spacings of the lower half of the modes. The modes have Bose–Einstein statistics, and the structure is frozen at every temperature. Anharmonicity, the long free paths of sound waves, any electrons' heat and a film's interfaces are left out.", "known_error": "It usually reads low, and it failed its check on films. For about 55 bulk oxide glasses at room temperature, it gave a median 0.8 of the measured value, and 0.65 to 1.1 for eight in ten. About a quarter of those were measured as diffusivities, which we multiplied by our own heat capacities. For 19 oxide and nitride films the median was 0.8 too, but that range was 0.5 to 1.6, and it predicted the changes between one laboratory's films no better than assuming none. In–Zn and In–Ga–Zn oxides read 0.45 to 0.75, and no oxide of Hf or Zr could be checked. Other temperatures are nearly unchecked, and the cold values can be much lower still, as Si₃N₄'s was at 100 K.", "at_300_k_w_per_m_k": 0.552, "along_x_y_and_z_at_300_k_w_per_m_k": [0.606, 0.512, 0.539], "by_temperature_w_per_m_k": {"100 K": 0.305, "150 K": 0.398, "200 K": 0.467, "250 K": 0.516, "300 K": 0.552, "400 K": 0.599, "500 K": 0.626, "600 K": 0.642}}, "dielectric_response": {"method": "Perturbation theory in r²SCAN+rVV10 by our DFT code, on a shifted 2×2×2 mesh, with the ions' part from the harmonic modes at Γ. One soft mode can dominate that part in a cell.", "known_error": "These weren't themselves checked against measurements. In 356 oxide cells both constants were a median 2% above those of a method in VASP, whose static constant erred by about 25% against measured oxides. That one was 1.6 to 1.8 times too high for five of nine films with much La or Zr, and only 0.4 to 0.6 of the four highest measured constants, those of Nb₂O₅, SrTa₂O₆, LaLuO₃ and a bismuth borate.", "electronic_dielectric_constant": 3.28, "static_dielectric_constant": 11.3, "mean_born_charges_e": {"Hf": 4.54, "O": -2.17, "Si": 3.34, "Sr": 2.52, "Zr": 4.56}}, "run_times": ["r²SCAN+rVV10 relaxation, perturbation theory with a field and Allen–Feldman sums in our DFT code (101 atoms): 829 s on 16 vCPUs (AMD EPYC)."]}